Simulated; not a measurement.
{"material": "amorphous SiO₂/largely crystalline HfO₂ with an oxide layer of Ga, at 3.6×10¹⁴ cations/cm²", "family": "thinner and thicker dipole layers between amorphous silica and largely crystalline hafnia", "design": {"dopant": "Ga", "codopant": null, "share": 50, "cations": 4}, "added_cations_1e14_per_cm2": {"Ga": 3.63}, "method": "Learned potentials made this structure. NEP89 quenched the two films, and PET-MAD relaxed them, and then, with every mass set to 25 u, melted the middle of the stack at 5000 K, held it at 3200 K for 4.5 ps, cooled it to 1400 K in 9 ps and then to 100 K, and relaxed it. r²SCAN at 500 eV (PAW, Γ point, dipole correction) then relaxed it for up to 12 steps, towards 0.12 eV/Å. Atoms tagged 0 stayed where the potentials put them, and those tagged 2 moved as one body. The undoped stacks' and crystalline oxides' values were calculated beforehand in the DFT code, with the same PAW files. A threshold shift is the vacuum step of a blank, which is the same stack with a layer of HfO₂, less this stack's. The blank's layer has as many cations as this one. What HSE06 adds to the blank is taken from a blank with eight. No cell was tested for whether bonds still join the silica to the hafnia.", "check_against_measurements": "At this dose the method failed its check. With La, Al and Y, mean shifts from the blank were 0.165 V off, where predicting no shift gives 0.166, though the three came out in the measured order. From the stack with no layer, which wasn't the check's zero, they were 0.05 V off. The measured values were interpolated or scaled from other doses, and the other elements and quantities are unchecked at this one. No measured shift was compared for Ga.", "limits": "There is no silicon channel, gate metal or fixed charge, and the layer was put at the interface by hand. The potentials have no explicit long-range electrostatics. PET-MAD's energies favour large dipoles more than r²SCAN's do, so it probably exaggerates differences between layers. The slab's free faces can set its gap. The melt's height is fixed by an assumed volume for each oxide, which the added thickness mostly repeats.", "note": "This is one small glass. Its step scatters from glass to glass by 0.6 to 1.2 V, depending on the layer, so only the mean of many is a prediction. A state's shares are as the DFT code divides it among the atoms, and another division would give other shares.", "zero_of_the_shifts": "The blank only adds HfO₂ to HfO₂, which should shift nothing, yet its vacuum step lies 0.21 ± 0.05 V from that of the stack with no layer, for an unknown cause. So the zero of these shifts is unsure by about that much, and those from the blank were mostly more negative than the measured ones.", "threshold_shift_of_all_cells_V": {"mean": 0.1, "standard_error": 0.074, "cells": 126, "mean_from_the_stack_with_no_layer": 0.311}, "r2SCAN": {"vacuum_step_hafnia_less_silica_eV": -2.418, "slab_gap_eV": 4.01, "highest_filled_state_shares": {"O": 0.96, "Si": 0.04, "Hf": 0.0, "Ga": 0.0}, "lowest_empty_state_shares": {"O": 0.4, "Si": 0.01, "Hf": 0.55, "Ga": 0.04}, "threshold_shift_V": 1.021, "largest_force_left_eV_per_angstrom": 0.101, "dopants": {"Ga": {"effective_coordination_number": 4.62, "oxygen_bond_angstrom": 1.929, "share_of_its_oxygens_on_Si": 0.12, "share_of_its_oxygens_on_Hf": 0.94}}, "Si_O_Si_bridges": 41, "oxygens_on_one_Si": 14, "O_O_bonds": 0}, "structure_from_the_learned_potentials": {"cell_angstrom": [10.5, 10.5, 28.0], "elements": "O Si Si Si O O O Si O O O Si Si O Si O Si Si Si O Si O O Si O O O Si Si O O O O O Si O O Si O O Si O O O O Si O O Si O O O O Si O Si O O O Si Si O O Si O O O O O O O O O O O O O O O Hf O O O Hf O O O Hf O O Hf O Hf O O O O Hf O O O Hf O O Hf O O Hf Hf Hf O O O Hf O Hf O O O O O Hf Hf Hf Hf O O O Hf Hf O O Hf O O O Hf Hf Hf O Hf O O O Ga O Ga O Ga O O O Ga O", "tags": "0011110000011011100100011010011000111010011111001101010011111000110111101221211111121212122121112112222112212112212122121212211112221222112122211111111111", "positions_angstrom": [[3.377, 3.662, 6.086], [4.443, 4.417, 7.07], [7.286, 6.747, 9.104], [6.707, 2.391, 15.467], [0.015, 9.493, 16.79], [10.292, 4.637, 12.567], [4.053, 10.207, 8.535], [3.452, 9.07, 7.532], [10.32, 10.194, 5.9], [0.429, 7.787, 7.183], [9.6, 4.135, 7.398], [3.664, 10.01, 12.303], [5.171, 0.082, 9.716], [0.727, 4.237, 5.442], [2.642, 4.446, 14.916], [5.282, 1.71, 9.614], [9.993, 7.582, 11.024], [1.226, 7.245, 8.532], [0.24, 4.218, 8.516], [6.486, 5.664, 12.941], [5.361, 7.169, 7.014], [0.87, 9.965, 8.355], [9.397, 2.346, 5.409], [7.185, 10.07, 14.842], [0.717, 1.401, 10.129], [4.699, 8.564, 6.628], [7.944, 4.025, 11.433], [9.644, 3.925, 5.811], [10.428, 0.563, 9.03], [3.606, 8.661, 13.19], [9.053, 0.065, 9.627], [4.219, 6.012, 6.947], [7.773, 5.666, 8.042], [6.551, 6.678, 6.022], [1.929, 1.442, 11.165], [2.408, 10.385, 11.321], [10.167, 3.816, 9.966], [0.819, 9.331, 6.855], [3.054, 2.52, 10.636], [2.749, 7.837, 8.37], [1.814, 3.294, 6.289], [8.302, 8.009, 9.002], [1.433, 1.833, 12.658], [1.782, 9.294, 18.402], [9.077, 6.892, 14.5], [2.4, 1.502, 13.943], [6.019, 4.172, 6.678], [0.948, 5.666, 8.628], [8.109, 9.328, 9.93], [6.644, 9.908, 9.588], [9.992, 1.498, 7.776], [9.313, 6.142, 10.676], [1.41, 1.772, 5.879], [4.436, 3.072, 9.946], [2.364, 9.515, 6.404], [7.235, 5.285, 6.532], [2.682, 5.772, 13.938], [2.918, 2.991, 14.357], [0.553, 7.905, 9.853], [6.568, 4.913, 11.493], [9.448, 4.602, 11.193], [4.112, 3.984, 8.595], [5.928, 7.349, 8.542], [10.37, 1.303, 6.195], [6.749, 6.154, 10.486], [5.301, 3.993, 11.006], [1.483, 3.366, 7.887], [8.784, 8.689, 11.304], [4.866, 10.058, 11.228], [2.749, 6.876, 16.824], [0.38, 7.422, 12.34], [8.346, 4.826, 5.416], [6.802, 1.118, 14.379], [3.355, 5.302, 20.774], [10.354, 0.051, 20.77], [4.839, 3.706, 18.36], [6.853, 7.829, 20.583], [3.164, 1.27, 17.249], [5.6, 1.923, 16.573], [4.831, 0.148, 17.224], [5.061, 6.648, 15.333], [5.273, 1.196, 18.963], [1.834, 3.856, 18.401], [10.355, 3.828, 22.159], [1.57, 1.471, 19.076], [8.603, 2.534, 22.53], [7.166, 4.475, 17.857], [1.604, 1.165, 21.053], [9.987, 4.467, 17.721], [5.103, 7.787, 22.539], [3.355, 3.826, 22.156], [7.243, 6.763, 16.667], [5.106, 1.164, 21.053], [10.202, 6.912, 16.978], [1.511, 6.737, 18.972], [6.73, 9.98, 16.462], [3.353, 2.575, 20.57], [3.259, 7.71, 14.896], [8.808, 9.926, 15.08], [1.608, 4.974, 22.59], [3.354, 0.048, 20.767], [8.604, 6.42, 21.07], [1.603, 2.534, 22.524], [6.662, 8.772, 14.058], [0.062, 2.7, 18.541], [8.604, 10.231, 22.587], [10.355, 5.304, 20.778], [6.867, 7.989, 18.418], [10.353, 9.084, 22.166], [1.364, 5.438, 17.308], [1.197, 7.803, 14.806], [5.104, 2.533, 22.525], [10.347, 2.579, 20.572], [5.366, 5.166, 16.941], [5.105, 4.973, 22.589], [10.47, 8.228, 18.506], [10.345, 7.831, 20.584], [8.602, 7.788, 22.545], [8.589, 1.575, 18.862], [6.853, 2.577, 20.571], [5.174, 6.569, 18.571], [8.604, 1.167, 21.056], [6.678, 2.614, 18.395], [5.106, 6.416, 21.067], [6.856, 3.826, 22.158], [8.548, 9.253, 18.386], [3.691, 9.156, 16.383], [3.47, 4.57, 16.3], [6.906, 6.827, 14.451], [3.354, 9.082, 22.162], [6.856, 5.302, 20.775], [1.605, 10.229, 22.584], [8.889, 0.33, 17.071], [5.103, 10.229, 22.585], [1.602, 7.788, 22.537], [8.606, 4.975, 22.591], [0.455, 6.091, 13.741], [3.333, 8.018, 18.342], [6.854, 9.082, 22.165], [1.706, 0.569, 15.035], [1.604, 6.417, 21.067], [6.855, 0.049, 20.77], [3.352, 7.827, 20.582], [8.539, 6.755, 19.003], [3.267, 2.644, 18.593], [0.059, 1.45, 17.007], [1.596, 0.281, 16.87], [6.383, 3.965, 15.283], [8.615, 5.652, 17.497], [7.986, 2.14, 16.481], [1.053, 4.701, 15.392], [3.748, 0.753, 13.37], [10.013, 8.319, 15.384], [5.15, 9.099, 18.553]]}, "structure_after_r2SCAN": {"cell_angstrom": [10.5, 10.5, 28.0], "elements": "O Si Si Si O O O Si O O O Si Si O Si O Si Si Si O Si O O Si O O O Si Si O O O O O Si O O Si O O Si O O O O Si O O Si O O O O Si O Si O O O Si Si O O Si O O O O O O O O O O O O O O O Hf O O O Hf O O O Hf O O Hf O Hf O O O O Hf O O O Hf O O Hf O O Hf Hf Hf O O O Hf O Hf O O O O O Hf Hf Hf Hf O O O Hf Hf O O Hf O O O Hf Hf Hf O Hf O O O Ga O Ga O Ga O O O Ga O", "tags": "0011110000011011100100011010011000111010011111001101010011111000110111101221211111121212122121112112222112212112212122121212211112221222112122211111111111", "positions_angstrom": [[3.377, 3.662, 6.086], [4.443, 4.417, 7.07], [7.284, 6.749, 9.101], [6.573, 2.378, 15.492], [-0.109, 9.495, 16.808], [10.226, 4.627, 12.573], [4.053, 10.207, 8.535], [3.452, 9.07, 7.532], [10.32, 10.194, 5.9], [0.429, 7.787, 7.183], [9.6, 4.135, 7.398], [3.61, 10.019, 12.321], [5.149, 0.08, 9.733], [0.727, 4.237, 5.442], [2.519, 4.445, 14.933], [5.259, 1.708, 9.632], [9.977, 7.578, 11.015], [1.226, 7.245, 8.532], [0.24, 4.218, 8.516], [6.432, 5.64, 12.942], [5.361, 7.169, 7.014], [0.87, 9.965, 8.355], [9.397, 2.346, 5.409], [7.059, 10.052, 14.857], [0.706, 1.42, 10.118], [4.699, 8.564, 6.628], [7.909, 4.034, 11.408], [9.644, 3.925, 5.811], [10.428, 0.563, 9.03], [3.526, 8.675, 13.218], [9.058, 0.055, 9.635], [4.219, 6.012, 6.947], [7.773, 5.666, 8.042], [6.551, 6.678, 6.022], [1.904, 1.46, 11.16], [2.359, 10.397, 11.34], [10.162, 3.815, 9.968], [0.819, 9.331, 6.855], [3.038, 2.53, 10.648], [2.749, 7.837, 8.37], [1.814, 3.294, 6.289], [8.294, 8.017, 8.991], [1.378, 1.854, 12.643], [1.646, 9.288, 18.432], [8.96, 6.877, 14.524], [2.313, 1.512, 13.941], [6.019, 4.172, 6.678], [0.948, 5.666, 8.628], [8.097, 9.329, 9.927], [6.626, 9.91, 9.631], [9.992, 1.498, 7.776], [9.3, 6.139, 10.658], [1.41, 1.772, 5.879], [4.416, 3.074, 9.944], [2.364, 9.515, 6.404], [7.235, 5.285, 6.532], [2.566, 5.772, 13.96], [2.822, 2.996, 14.377], [0.557, 7.899, 9.864], [6.536, 4.921, 11.476], [9.416, 4.599, 11.174], [4.112, 3.984, 8.595], [5.928, 7.349, 8.542], [10.37, 1.303, 6.195], [6.743, 6.176, 10.495], [5.272, 4.002, 11.002], [1.483, 3.366, 7.887], [8.762, 8.675, 11.298], [4.817, 10.068, 11.25], [2.632, 6.873, 16.849], [0.314, 7.412, 12.366], [8.346, 4.826, 5.416], [6.699, 1.107, 14.406], [3.208, 5.308, 20.795], [10.206, 0.057, 20.792], [4.695, 3.694, 18.368], [6.706, 7.836, 20.605], [3.018, 1.26, 17.281], [5.448, 1.906, 16.575], [4.694, 0.148, 17.24], [4.944, 6.627, 15.336], [5.136, 1.196, 18.98], [1.687, 3.858, 18.425], [10.207, 3.834, 22.181], [1.419, 1.477, 19.098], [8.456, 2.541, 22.552], [7.025, 4.477, 17.908], [1.457, 1.171, 21.075], [9.852, 4.47, 17.742], [4.956, 7.793, 22.56], [3.208, 3.833, 22.178], [7.114, 6.757, 16.684], [4.959, 1.17, 21.075], [10.073, 6.912, 17.004], [1.368, 6.731, 18.993], [6.592, 9.964, 16.472], [3.206, 2.582, 20.591], [3.149, 7.704, 14.907], [8.677, 9.891, 15.11], [1.461, 4.981, 22.612], [3.207, 0.055, 20.789], [8.457, 6.426, 21.092], [1.456, 2.54, 22.546], [6.536, 8.752, 14.076], [-0.088, 2.699, 18.56], [8.457, 10.237, 22.609], [10.208, 5.31, 20.799], [6.723, 7.983, 18.44], [10.206, 9.09, 22.187], [1.238, 5.438, 17.321], [1.082, 7.802, 14.838], [4.957, 2.539, 22.547], [10.2, 2.586, 20.594], [5.227, 5.156, 16.956], [4.958, 4.98, 22.61], [10.344, 8.226, 18.529], [10.198, 7.837, 20.606], [8.454, 7.794, 22.567], [8.453, 1.569, 18.89], [6.706, 2.584, 20.592], [5.04, 6.574, 18.593], [8.456, 1.174, 21.077], [6.544, 2.61, 18.41], [4.959, 6.422, 21.088], [6.708, 3.833, 22.18], [8.416, 9.245, 18.409], [3.558, 9.154, 16.398], [3.324, 4.567, 16.329], [6.793, 6.807, 14.459], [3.207, 9.089, 22.184], [6.709, 5.309, 20.797], [1.458, 10.236, 22.606], [8.749, 0.318, 17.096], [4.956, 10.236, 22.607], [1.454, 7.794, 22.559], [8.459, 4.982, 22.613], [0.335, 6.08, 13.755], [3.203, 8.018, 18.36], [6.707, 9.088, 22.186], [1.592, 0.598, 15.034], [1.457, 6.423, 21.089], [6.708, 0.056, 20.792], [3.205, 7.834, 20.604], [8.394, 6.745, 19.025], [3.12, 2.647, 18.605], [-0.088, 1.448, 17.024], [1.455, 0.294, 16.86], [6.253, 3.958, 15.336], [8.475, 5.644, 17.521], [7.835, 2.126, 16.529], [0.929, 4.694, 15.406], [3.672, 0.758, 13.399], [9.902, 8.314, 15.399], [5.015, 9.101, 18.576]]}, "run_times": ["melt and quench of 2 cells with the learned potential PET-MAD, 64 runs (154 atoms): 1,950 to 4,652 s each on 4 vCPUs (AMD EPYC, Intel Xeon).", "r²SCAN relaxation, 128 runs (154 atoms): 86 to 663 s each on 16 vCPUs (AMD EPYC, Intel Xeon).", "HSE06 single point, 4 runs (154 atoms): 330 to 685 s each on 16 vCPUs (AMD EPYC, Intel Xeon)."]}